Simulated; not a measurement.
{"formula": "CsTmS2", "space_group": "R-3m", "property": "large polarons", "method": {"name": "r²SCAN+rVV10, by Fröhlich's model and Feynman's solution of it, from the band masses, the Born charges and the vibrations at Γ, with the response to a field in r²SCAN", "program": "our DFT code", "known_error": "In our tests on six simple semiconductors and halides, the electrons' coupling lay within 20% of the value that follows from measurements in five (listed by Devreese, arXiv:cond-mat/0004497) and was half of it in CuCl (whose measured phonon we took from memory), and holes, edges of d or f bands and compounds of Pb, Bi or Po weren't tested; none of those tests used our PAW files with 4f in the core."}, "notes": ["With 4f held in the core, the band edges are those of the other electrons, and the real crystal may have a 4f level between them.", "Masses are in electron masses, at the polar phonons' energy from each band edge, and α is the Fröhlich coupling. The model leaves out short-range forces, which can trap a carrier whatever its α.", "Here k is in the reciprocal vectors of the cell that is given.", "The remaining notes are on the crystal's structure and ground state.", "Tm is calculated as trivalent, with its 4f electrons held in the core, so their moment and levels are left out. Its PAW file is pslibrary's, regenerated with an added f projector that was set by agreement with VASP.", "Tm's empty 4f level may really lie below the conduction band, and narrow the gap.", "The gap in r²SCAN+rVV10 is usually too narrow, unless a real 4f level lies inside it."], "structure": {"cell": {"a": 3.995, "c": 23.999}, "sites": [["Cs", "3a", 0, 0, 0], ["Tm", "3b", 0, 0, 0.5], ["S", "6c", 0, 0, 0.2269]], "relaxed_in": "r²SCAN+rVV10", "starting_structure": "a calculated one from the Materials Project"}, "values": {"electron_frohlich_coupling": 1.79, "electron_polaron_binding_meV": 61, "electron_polaron_mass_m_e": 0.66, "hole_frohlich_coupling": 2.33, "hole_polaron_binding_meV": 79, "hole_polaron_mass_m_e": 1.4, "mean_longitudinal_polar_phonon_meV": 33}, "ground_state": {"method": "r²SCAN+rVV10", "program": "our DFT code", "energy_above_hull_meV_per_atom": 0, "magnetic_order_without_4f_moments": "none"}, "notes_on_the_results": {"notes": ["ε∞ is 4.66 and ε₀ is 11.4, and 1/ε∞ − 1/ε₀, as a mean over directions, is 0.126. The longitudinal polar modes that screen most lie between 27 and 37 meV.", "Electrons, at the zone-boundary point k = (0, 0.5, 1): the conductivity mass is 0.45, and α uses ⟨√m⟩² = 0.49. Summed over the polar modes, α is 1.79, and with a mean phonon of 33 meV the length √(ħ/2mω) is 15.2 Å. The polaron is bound by 61.1 meV, and its mass is 0.66. With the band's anisotropy, the coupling is taken to add to the polaron's mass as α = 2.01 would in a round band. By direction and band, the masses run from about 0.28 to 1.3 or more, so one mass stands for them only roughly.", "Holes, at Γ: the conductivity mass is 0.78, and α uses ⟨√m⟩² = 0.83, over 2 bands. Summed over the polar modes, α is 2.33, and with a mean phonon of 33 meV the length √(ħ/2mω) is 11.8 Å. The polaron is bound by 79.3 meV, and its mass is 1.4. With the band's anisotropy, the coupling is taken to add to the polaron's mass as α = 2.79 would in a round band. The bands' mixing, which is left out, would make the polaron heavier. By direction and band, the masses run from about 0.24 to 2.7 or more, so one mass stands for them only roughly."]}, "run_times": {"this_property": ["Our DFT code, r²SCAN+rVV10 finite-difference Γ-point phonons with their ground state (4 atoms, 100 k-points): 3.6 min on 4 vCPUs (AMD EPYC).", "Our DFT code, r²SCAN DFPT permittivity and Born charges with their ground state (4 atoms, 100 k-points, 240-point k-mesh for the field's response in a reduced basis, 1,600-point k-mesh for the sum of the electric susceptibility): 1.8 min on 4 vCPUs (AMD EPYC).", "Our DFT code, r²SCAN+rVV10 single point with band energies, 2 runs (4 atoms, 100 k-points): 6 s (bands at 56 k-points) and 8 s (bands at 98 k-points) on 4 vCPUs (AMD EPYC).", "Together these used 23 vCPU-minutes."]}}